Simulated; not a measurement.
{"formula": "Ag2BeSnSe4", "space_group": "I-42m", "property": "point defect", "of": {"defect": "Sn on Be's site"}, "method": {"name": "HSE06 supercell at one k-point, with the atoms held where r²SCAN+rVV10 left them after a search in PBEsol, and corrected for its size", "program": "VASP 6.6.1, with our DFT code for the band gap and the permittivities, and pydefect 0.10.1 for the correction"}, "notes": ["Only the nearest neighbours are listed, so longer bonds may be left out.", "The remaining notes are on the crystal's structure and ground state.", "The ground state's two gaps alone don't show whether spin–orbit coupling has inverted the bands.", "r²SCAN+rVV10 puts Cu's and Ag's filled d levels too high, so such a compound's gap is typically 0.6 to 1.1 eV too narrow, and can close."], "caution": "Some of these results are doubtful; see the notes after them.", "values": {"host_band_gap_eV": 0.72, "stable_charges": null, "transition_levels": [{"charges": "+2/+1", "above_valence_band_eV": null, "below_conduction_band_eV": null}, {"charges": "+1/0", "above_valence_band_eV": null, "below_conduction_band_eV": null}]}, "structure": {"cell": {"a": 5.52, "c": 12.643}, "sites": [["Ag", "4d", 0, 0.5, 0.25], ["Be", "2a", 0, 0, 0], ["Sn", "2b", 0, 0, 0.5], ["Se", "8i", 0.2254, 0.2254, 0.1116]], "relaxed_in": "r²SCAN+rVV10", "starting_structure": "a calculated one, made by putting other elements into a structure from the Materials Project or the Crystallography Open Database and relaxing it with the learned potential PET-OMat"}, "ground_state": {"method": "r²SCAN+rVV10", "program": "our DFT code", "energy_above_hull_meV_per_atom": 54, "magnetic_order": "none"}, "notes_on_the_results": {"notes": ["Charges from +2 to 0 were calculated, in a supercell of 48 atoms whose images lie 10.8 Å apart. There, at one mean-value k-point, away from Γ, VASP relaxed ten defect structures with PBEsol, and then, with r²SCAN+rVV10, the best at each charge that the defect held. A relaxation stops, often at its first step in the second functional, once it is predicted to gain under 4 meV more in the first or 8 meV in the second, and that gain is counted. One that runs out of steps may have up to 50 meV left. The size correction (after Kumagai and Oba) uses a static permittivity of 9.5 to 12.0 by axis, from our DFT code's perturbation theory with r²SCAN. That functional gives this crystal a direct gap of only 0.19 eV, so the permittivity is a rough one, from a coarse k-mesh that avoids the points of high symmetry.", "VASP then ran HSE06 on two of the defect's structures and on the perfect cell, with the atoms held. Those are the states that were stable in r²SCAN or might become so, and the hybrid hasn't tested any other charge. The valence-band top is the perfect cell's highest level, moved by r²SCAN's step from its k-point to the true top, and the gap of 0.7 eV is HSE06's by our DFT code. These values leave out spin–orbit coupling, which narrows the ground state's gap by 0.06 eV.", "As the Fermi level rises through the gap, the defect's charge seems to go from +2 to +1, then 0. (+2/+1) isn't settled: at a charge of +1, not every starting structure settled in the search for a distortion that traps its electron. (+1/0) isn't settled: at a charge of +1, not every starting structure settled in the search for a distortion that traps its electron. It isn't known whether the defect can turn negative.", "Counting from the valence-band top, the study from r²SCAN+rVV10's energies, in the same gap, has (+2/0) unsettled at 0.57 eV.", "At a charge of +2, it has 4 Se at 2.56 Å, where Be had 4 Se at 2.26 Å."], "on_the_method": {"known_error": "This sort of defect wasn't checked systematically, but donors' levels deeper than 0.1 eV were 0.3 eV from measured ones on average, and anion vacancies' 0.5 eV."}}, "run_times": {"this_property": ["Our DFT code, r²SCAN single point, 2 runs (8 atoms): 7 s (75 k-points) and 14 s (200 k-points) on 4 vCPUs (AMD EPYC).", "Our DFT code, r²SCAN single point with band energies, 3 runs (8 atoms, 147 k-points): from 9 s (bands at 3 k-points) to 18 s (bands at 70 k-points) on 4 vCPUs (AMD EPYC), summing to 37 s.", "Our DFT code, HSE06 single point with band energies, 2 runs (8 atoms, 75 k-points): 51 s (bands at 1 k-point) and 80 s (bands at 3 k-points) on 16 vCPUs (AMD EPYC).", "Our DFT code, HSE06 single point (8 atoms, 75 k-points): 19 s on 16 vCPUs (AMD EPYC).", "Our DFT code, r²SCAN single point with band energies (8 atoms, 147 k-points, bands at 4 k-points): 10 s on 4 vCPUs (Intel Xeon 6975P-C).", "Our DFT code, r²SCAN DFPT permittivity and Born charges with their ground state (8 atoms, 75 k-points): 32 min on 4 vCPUs (Intel Xeon Platinum 8124M).", "Our DFT code, r²SCAN DFPT Γ-point phonons with their ground state (8 atoms, 75 k-points): 54 min on 4 vCPUs (Intel Xeon 6975P-C).", "pydefect, finite-size charge corrections, 11 runs: 2 to 3 s each on 4 vCPUs (AMD EPYC), summing to 24 s.", "Its runs, timed or not, include those on the perfect crystal, and the semilocal search for the defect's structures."]}}